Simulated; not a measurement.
{"series": "Guests put into the same voids of amorphous TaC, in which only the guest changes", "guest": "Ti", "host": "amorphous TaC", "what": "One extra Ti atom, put in turn into each cell's roomiest void and the roomiest that lies 4.5 Å or more from that, and the lowest way that was found out of the place in which it comes to rest. That can be the site of a host atom, which it has pushed away. These are single hops, often uphill or with neighbours moving too, and not a path across the film.", "method": "Plane-wave PAW DFT in our DFT code, in neutral cells at the host's own lattice, with a Gaussian smearing of 0.1 eV and no vibrational terms. r²SCAN relaxed the atoms to about 0.025 eV/Å, and ran climbing-image elastic bands to 0.06, at the one k-point (¼, ¼, ¼) and without the program's default test that a top has only one unstable direction. Its energies are single points with a search for lower electronic states, on a shifted 2×2×2 mesh, with a smooth cutoff centred on 510 eV, and are extrapolated to no smearing. PBEsol and RPBE have the same structures, scaled to the host's volume in that functional, with no relaxation or search of their own, so a very low barrier can come out negative. They start from r²SCAN's state, or for a foreign guest from V to Ni afresh, with a moment on it.", "search": "The learned potential PET-MAD-S 1.6 let the guest fall, up to six times, to any lower state that it found within 2 Å or behind a barrier under 0.3 eV. It then pulled it in up to 16 directions until it rested in a well 2 Å or more away, and relaxed up to six of those paths. r²SCAN ran up to four of the lowest. From r²SCAN's start, another learned potential then made bands to up to 32 points around the guest, and r²SCAN ran up to three of the lowest. Where r²SCAN met a lower start, both searches proposed again from there, for up to six rounds in all. r²SCAN's lowest band from the last start that moves the guest 1.8 Å or more is given, with any that ends in a well preferred. In 3 of the voids a like guest's result pointed to a much lower path or site, so its path, or its whole structure with this guest in its place, was tried too, with more rounds from any lower start. ", "definitions": "The solution energy is the cell's with the guest, less the host's and that of an atom of the guest's element. Where the host relaxed to a lower state once the guest was taken out, that state is the reference (host_settled_by_eV). The barrier is the path's top over its start, and the top over the element is the sum of those two. Any settling of the glass along the path counts in its top and end. An element's reference is its crystal, relaxed in each functional: hexagonal close-packed Ti. A rate is (kT/h) exp(−barrier/kT), with that prefactor assumed, for a guest that is already at the start. It ignores the hop back, and so is no rate of diffusion. Neighbours lie within 0.45 Å of the sum of the two covalent radii. Charges and volumes are Bader's, and are null where the program warned of unstable basins at or beside the guest, and for Be, whose charges proved erratic. Moments are Hirshfeld's, and in a host that is otherwise no magnet a small one on the cell alone may be an artefact. atoms_near lists those within 3.6 Å of the guest, by their x, y and z from it in Å. band is at the one k-point, and gives each image's distance of the guest from its start in Å, and its energy in eV. Of the other bands, an unfinished one was usually stopped as too high, so its top is no saddle, and one to no well ends under 0.05 eV below its top. band's_warnings are the program's own codes. estimated_change_at_a_relaxed_volume_eV comes from the pressures and the bulk modulus, and isn't included in any value.", "lab_check": "This missed its check. It rests on three loose measurements of Cu's activation energy, with a mark of 25% on average. The last probably includes the energy of solution, and our mean top over the element is 58% under it. We found no value that we could use for amorphous Ta–N, Ta–Si–N, Ti–Si–N, W–N or a carbide. In 32 scored cases in metallic glasses the same barrier was on average 53% off, and too low in all. So these single hops' barriers and rates shouldn't be taken for those of long-range diffusion. No solution energy was checked.", "known_errors": "Sites differ, so in nitrides and carbides a case's mean solution energy has a standard error of about 0.24 eV (34% of its typical size), and its mean barrier one of 0.23 eV (18%). In other hosts those are 0.16 eV (26%) and 0.18 eV (16%). A missed path leaves a barrier too high, and a missed site leaves a solution energy too high and usually its barrier too low. A settling of the glass that no run exposed counts as binding, and leaves a solution energy too low. The later rounds of the search lowered the first round's top by over 0.1 eV in 161 of 791 voids. In 5% of hops the motion across the top is chiefly the host's, so the barrier of the guest's own step may differ. In 15 cases, a search twice as hard from another seed moved 90 solution energies by a mean of 0.24 eV (31% of their mean size): 22 down and 14 up by over 0.1 eV, and at worst by 2.0. It moved 88 barriers by a mean of 0.29 eV (22% of their mean size): 22 down and 24 up by over 0.1 eV, and at worst by 2.5. It moved those 15 cases' mean barriers by a mean of 0.16 eV (12% of their mean size). Going from the one k-point to the mesh moved 1309 barriers of voids and vacancies by a mean of 0.05 eV (5% of their mean size), and a 3×3×3 mesh then moved 16 voids' barriers by a mean of 0.02 eV (1% of their mean size). VASP's r²SCAN, on the same structures, differed from 23 barriers by a mean of 0.005 eV (0.5% of their mean size). The test of a top's order left 13 voids' barriers unchanged, 12 of them in metallic glasses. Three more, in trial cells of nitrides, gave no comparison, as the repeat found a lower start. No larger cell was tried.", "the_host": {"cells": "3 periodic cells with no surface, chosen from four or five for a low energy and no strong Bragg peak, though so small a cell can be partly ordered or demixed. Learned potentials quenched them from the melt (NEP89, under 1 GPa, at about 800 K/ps; PET-MAD-S 1.6 at about 400 K/ps). The learned PET-MAD-S 1.6 annealed each briefly and kept whichever of 440 or more local disturbances, swaps of unlike atoms among them, lowered it, and r²SCAN relaxed it to about zero stress. Such a glass can still settle further, and a deposited film can be more porous, less pure or crystalline.", "atoms_in_a_cell": {"C": 56, "Ta": 56}, "in_r²SCAN_without_spin": {"density_g_cm3": 13.17, "one_cell's_rough_bulk_modulus_GPa": 240, "states_at_the_Fermi_level_per_eV_and_atom": 0.29, "mean_Bader_charges_e": {"C": -1.66, "Ta": 1.66}}}, "over_the_voids": {"solution_energy_eV": {"count": 6, "r²SCAN's_range": [-1.59], "r²SCAN's_standard_error": 0.19, "methods'_agreement_beyond_0.05_eV": {"on_each_member's_sign": {"agree": 6, "disagree": 0}, "on_each_pair's_order": {"agree": 13, "disagree": 0, "too_close_to_tell": 2}}}, "barrier_eV": {"count": 6, "r²SCAN's_range": [0.51, 2.63], "r²SCAN's_standard_error": 0.35, "methods'_agreement_beyond_0.05_eV": {"on_each_member's_sign": {"agree": 6, "disagree": 0}, "on_each_pair's_order": {"agree": 13, "disagree": 1, "too_close_to_tell": 1}}}, "top_over_the_element_eV": {"count": 6, "r²SCAN's_range": [0.81], "r²SCAN's_standard_error": 0.47, "methods'_agreement_beyond_0.05_eV": {"on_each_member's_sign": {"agree": 6, "disagree": 0}, "on_each_pair's_order": {"agree": 14, "disagree": 1}}}}, "voids": [{"cell": 1, "took_the_site_of_a_host_atom": "Ta", "end_over_start_eV": {"PBEsol": 1.39, "RPBE": 1.37}, "log10_of_the_hop's_rate_per_s": {"100 °C": {"r²SCAN": -7.6, "PBEsol": -6.9, "RPBE": -6.4, "spread": 1.2}, "400 °C": {"r²SCAN": 1.8, "PBEsol": 2.2, "RPBE": 2.5, "spread": 0.7}}, "in_r²SCAN": {"start's_distance_from_the_void_Å": 2.8, "at_the_start": {"neighbours": {"C": {"count": 5, "shortest_Å": 1.99, "mean_Å": 2.18}, "Ta": {"count": 8, "shortest_Å": 2.86, "mean_Å": 3.17}}, "charge_e": 1.62, "volume_Å³": 9.8, "moment_μB": 0.0}, "host_atoms_displaced_over_1_Å_at_the_start": {"C": 1, "Ta": 1}, "rise_in_the_cell's_pressure_on_insertion_GPa": 0.9, "estimated_change_at_a_relaxed_volume_eV": {"solution_energy": -0.02, "barrier": 0.02}, "at_the_top": {"neighbours": {"C": {"count": 4, "shortest_Å": 2.07, "mean_Å": 2.42}, "Ta": {"count": 10, "shortest_Å": 2.73, "mean_Å": 3.22}}, "charge_e": 1.3, "volume_Å³": 12.2, "moment_μB": 0.0}, "moving_most_across_the_top": "the guest", "at_the_end": {"neighbours": {"C": {"count": 4, "shortest_Å": 2.08, "mean_Å": 2.31}, "Ta": {"count": 8, "shortest_Å": 2.62, "mean_Å": 3.11}}, "charge_e": 1.29, "volume_Å³": 11.7, "moment_μB": 0.0}, "jump_Å": 3.17, "neighbours_left_behind": 10, "other_atoms_that_moved_over_1_Å": ["C 1.4"], "band": [[0.0, 0.0], [0.1, 0.03], [0.8, 0.35], [1.5, 0.36], [1.8, 0.34], [1.9, 0.39], [1.9, 0.35], [1.9, 0.31], [2.2, 0.59], [2.8], [3.2, 1.26]], "other_bands'_tops_eV": ["2.08", "2.52", "6.54 (unfinished)"], "moved_with_spin": false, "rise_in_the_cell's_pressure_from_start_to_top_GPa": -0.9}}, {"cell": 1, "doubts": ["Some of these results are doubtful; see the notes after them."], "solution_energy_eV": {"r²SCAN": -2.01, "PBEsol": -2.34, "RPBE": -1.83}, "barrier_eV": {"r²SCAN": 0.51, "PBEsol": 0.33, "RPBE": 0.46}, "top_over_the_element_eV": {"r²SCAN": -1.49, "PBEsol": -2.02, "RPBE": -1.38}, "end_over_start_eV": {"r²SCAN": 0.21, "PBEsol": 0.15, "RPBE": 0.19}, "log10_of_the_hop's_rate_per_s": {"100 °C": {"r²SCAN": 5.9, "PBEsol": 8.5, "RPBE": 6.7, "spread": 2.6}, "400 °C": {"r²SCAN": 9.3, "PBEsol": 10.7, "RPBE": 9.7, "spread": 1.4}}, "host_settled_by_eV": {"r²SCAN": 1.09}, "in_r²SCAN": {"start's_distance_from_the_void_Å": 0.7, "at_the_start": {"neighbours": {"C": {"count": 4, "shortest_Å": 2.05, "mean_Å": 2.19}, "Ta": {"count": 10, "shortest_Å": 2.78, "mean_Å": 3.12}}, "charge_e": 1.51, "volume_Å³": 9.8, "moment_μB": 0.0}, "host_atoms_displaced_over_1_Å_at_the_start": {"C": 2, "Ta": 2}, "rise_in_the_cell's_pressure_on_insertion_GPa": 0.48, "estimated_change_at_a_relaxed_volume_eV": {"solution_energy": -0.03, "barrier": 0.04}, "at_the_top": {"neighbours": {"C": {"count": 6, "shortest_Å": 2.22, "mean_Å": 2.48}, "Ta": {"count": 10, "shortest_Å": 2.69, "mean_Å": 3.12}}, "charge_e": 1.49, "volume_Å³": 10.0, "moment_μB": 0.0}, "moving_most_across_the_top": "the guest", "at_the_end": {"neighbours": {"C": {"count": 4, "shortest_Å": 2.0, "mean_Å": 2.08}, "Ta": {"count": 10, "shortest_Å": 2.82, "mean_Å": 3.18}}, "charge_e": 1.47, "volume_Å³": 9.8, "moment_μB": 0.0}, "jump_Å": 2.85, "neighbours_left_behind": 10, "other_atoms_that_moved_over_1_Å": [], "band": [[0.0, 0.0], [0.2, 0.28], [0.6, 0.51], [1.2, 0.29], [1.6, 0.16], [1.6, 0.26], [1.6, 0.43], [2.0, 0.51], [2.4, 0.44], [2.8, 0.13], [2.9, 0.17]], "band's_warnings": ["neb_end_point"], "other_bands'_tops_eV": ["0.51", "0.53", "2.70 (unfinished)", "4.04 (unfinished)"], "moved_with_spin": false, "rise_in_the_cell's_pressure_from_start_to_top_GPa": -0.76}, "notes_on_the_results": {"doubts": ["The host settled by 1.1 eV around this guest, so its cell is no longer quite the one that other guests met."]}}, {"cell": 2, "solution_energy_eV": {"r²SCAN": -1.78, "PBEsol": -2.31, "RPBE": -1.69}, "barrier_eV": {"r²SCAN": 2.42, "PBEsol": 2.76, "RPBE": 2.29}, "top_over_the_element_eV": {"r²SCAN": 0.64, "PBEsol": 0.45, "RPBE": 0.6}, "end_over_start_eV": {"r²SCAN": -0.34, "PBEsol": -0.13, "RPBE": -0.32}, "log10_of_the_hop's_rate_per_s": {"100 °C": {"r²SCAN": -19.8, "PBEsol": -24.4, "RPBE": -18.1, "spread": 6.3}, "400 °C": {"r²SCAN": -5.0, "PBEsol": -7.5, "RPBE": -4.0, "spread": 3.5}}, "in_r²SCAN": {"start's_distance_from_the_void_Å": 0.2, "at_the_start": {"neighbours": {"C": {"count": 5, "shortest_Å": 2.1, "mean_Å": 2.22}, "Ta": {"count": 11, "shortest_Å": 2.66, "mean_Å": 3.03}}, "charge_e": 1.47, "volume_Å³": 8.6, "moment_μB": 0.0}, "host_atoms_displaced_over_1_Å_at_the_start": {}, "rise_in_the_cell's_pressure_on_insertion_GPa": 0.84, "estimated_change_at_a_relaxed_volume_eV": {"solution_energy": -0.01, "barrier": -0.16}, "at_the_top": {"neighbours": {"C": {"count": 5, "shortest_Å": 2.18, "mean_Å": 2.36}, "Ta": {"count": 10, "shortest_Å": 2.79, "mean_Å": 3.1}}, "charge_e": 1.47, "volume_Å³": 10.1, "moment_μB": 0.0}, "moving_most_across_the_top": "the guest", "at_the_end": {"neighbours": {"C": {"count": 5, "shortest_Å": 2.03, "mean_Å": 2.23}, "Ta": {"count": 9, "shortest_Å": 2.81, "mean_Å": 3.0}}, "charge_e": 1.54, "volume_Å³": 9.0, "moment_μB": 0.0}, "jump_Å": 3.45, "neighbours_left_behind": 11, "other_atoms_that_moved_over_1_Å": ["C 1.3", "C 1.1"], "band": [[0.0, 0.0], [0.4, 0.68], [0.4, 1.7], [0.4, 2.08], [1.0, 2.45], [1.6, 2.23], [1.8, 1.38], [3.1, 0.42], [3.5, 0.53], [3.5, -0.19], [3.5, -0.4]], "other_bands'_tops_eV": ["3.10", "3.77 (unfinished)", "6.12 (unfinished)", "7.51 (unfinished)"], "moved_with_spin": false, "rise_in_the_cell's_pressure_from_start_to_top_GPa": 2.34}}, {"cell": 2, "solution_energy_eV": {"r²SCAN": -2.13, "PBEsol": -2.45, "RPBE": -2.01}, "barrier_eV": {"r²SCAN": 2.63, "PBEsol": 2.63, "RPBE": 2.55}, "top_over_the_element_eV": {"r²SCAN": 0.51, "PBEsol": 0.18, "RPBE": 0.53}, "end_over_start_eV": {"r²SCAN": 2.26, "PBEsol": 2.26, "RPBE": 2.23}, "log10_of_the_hop's_rate_per_s": {"100 °C": {"r²SCAN": -22.7, "PBEsol": -22.6, "RPBE": -21.5, "spread": 1.2}, "400 °C": {"r²SCAN": -6.6, "PBEsol": -6.5, "RPBE": -5.9, "spread": 0.7}}, "in_r²SCAN": {"start's_distance_from_the_void_Å": 2.4, "at_the_start": {"neighbours": {"C": {"count": 5, "shortest_Å": 2.03, "mean_Å": 2.23}, "Ta": {"count": 9, "shortest_Å": 2.81, "mean_Å": 3.0}}, "charge_e": 1.54, "volume_Å³": 9.0, "moment_μB": 0.0}, "host_atoms_displaced_over_1_Å_at_the_start": {"C": 2}, "rise_in_the_cell's_pressure_on_insertion_GPa": 2.12, "estimated_change_at_a_relaxed_volume_eV": {"solution_energy": -0.08, "barrier": -0.01}, "at_the_top": {"neighbours": {"C": {"count": 5, "shortest_Å": 2.04, "mean_Å": 2.28}, "Ta": {"count": 8, "shortest_Å": 2.52, "mean_Å": 2.95}}, "charge_e": 1.3, "volume_Å³": 9.5, "moment_μB": 0.0}, "moving_most_across_the_top": "the guest", "at_the_end": {"neighbours": {"C": {"count": 5, "shortest_Å": 2.02, "mean_Å": 2.17}, "Ta": {"count": 8, "shortest_Å": 2.6, "mean_Å": 2.9}}, "charge_e": 1.34, "volume_Å³": 8.8, "moment_μB": 0.0}, "jump_Å": 2.43, "neighbours_left_behind": 8, "other_atoms_that_moved_over_1_Å": [], "band": [[0.0, 0.0], [0.1, 0.13], [0.3, 0.23], [0.5, 0.49], [1.1, 2.0], [1.7, 2.55], [2.0, 2.36], [2.2, 2.33], [2.4, 2.02], [2.4, 2.01]], "other_bands'_tops_eV": ["2.55", "4.17 (unfinished)", "5.58 (unfinished)"], "moved_with_spin": false, "rise_in_the_cell's_pressure_from_start_to_top_GPa": 0.17}}, {"cell": 3, "doubts": ["Some of these results are doubtful; see the notes after them."], "barrier_eV": {"PBEsol": 1.26, "RPBE": 0.99}, "end_over_start_eV": {"r²SCAN": -0.2, "PBEsol": -0.13, "RPBE": -0.34}, "log10_of_the_hop's_rate_per_s": {"100 °C": {"r²SCAN": -1.8, "PBEsol": -4.1, "RPBE": -0.5, "spread": 3.6}, "400 °C": {"r²SCAN": 5.0, "PBEsol": 3.7, "RPBE": 5.7, "spread": 2.0}}, "in_r²SCAN": {"start's_distance_from_the_void_Å": 0.5, "at_the_start": {"neighbours": {"C": {"count": 5, "shortest_Å": 2.19, "mean_Å": 2.25}, "Ta": {"count": 11, "shortest_Å": 2.93, "mean_Å": 3.17}}, "charge_e": 1.43, "volume_Å³": 10.1, "moment_μB": 0.0}, "host_atoms_displaced_over_1_Å_at_the_start": {}, "rise_in_the_cell's_pressure_on_insertion_GPa": 0.1, "estimated_change_at_a_relaxed_volume_eV": {"solution_energy": 0.0, "barrier": -0.02}, "at_the_top": {"neighbours": {"C": {"count": 6, "shortest_Å": 2.05, "mean_Å": 2.38}, "Ta": {"count": 8, "shortest_Å": 2.77, "mean_Å": 3.23}}, "charge_e": 1.45, "volume_Å³": 11.2, "moment_μB": 0.0}, "moving_most_across_the_top": "the guest", "at_the_end": {"neighbours": {"C": {"count": 6, "shortest_Å": 2.13, "mean_Å": 2.27}, "Ta": {"count": 10, "shortest_Å": 2.82, "mean_Å": 3.13}}, "charge_e": 1.54, "volume_Å³": 9.1, "moment_μB": 0.0}, "jump_Å": 3.19, "neighbours_left_behind": 10, "other_atoms_that_moved_over_1_Å": ["C 1.9", "Ta 1.4", "C 1.0"], "band": [[0.0, 0.0], [0.1, 0.46], [0.1, 0.6], [0.2, 0.39], [0.3, 0.5], [0.5, 0.15], [1.4, 1.19], [2.5, 0.08], [3.2, -0.86], [3.1, -0.61], [3.2, -0.08]], "band's_warnings": ["neb_end_point"], "other_bands'_tops_eV": ["2.78", "3.55", "5.63 (unfinished)", "6.85 (unfinished)"], "moved_with_spin": false, "rise_in_the_cell's_pressure_from_start_to_top_GPa": 0.91}, "notes_on_the_results": {"doubts": ["Between its ends the band dips 0.8 eV below both, so the barrier isn't that of leaving the lowest state on the way."]}}, {"cell": 3, "solution_energy_eV": {"r²SCAN": -1.59, "PBEsol": -1.84, "RPBE": -1.37}, "barrier_eV": {"r²SCAN": 2.4, "PBEsol": 2.38, "RPBE": 2.22}, "top_over_the_element_eV": {"r²SCAN": 0.81, "PBEsol": 0.54, "RPBE": 0.85}, "end_over_start_eV": {"r²SCAN": 0.37, "PBEsol": 0.36, "RPBE": 0.35}, "log10_of_the_hop's_rate_per_s": {"100 °C": {"r²SCAN": -19.6, "PBEsol": -19.2, "RPBE": -17.2, "spread": 2.4}, "400 °C": {"r²SCAN": -4.8, "PBEsol": -4.7, "RPBE": -3.5, "spread": 1.3}}, "in_r²SCAN": {"start's_distance_from_the_void_Å": 0.4, "at_the_start": {"neighbours": {"C": {"count": 5, "shortest_Å": 2.07, "mean_Å": 2.21}, "Ta": {"count": 8, "shortest_Å": 2.68, "mean_Å": 2.97}}, "charge_e": 1.31, "volume_Å³": 9.5, "moment_μB": 0.0}, "host_atoms_displaced_over_1_Å_at_the_start": {}, "rise_in_the_cell's_pressure_on_insertion_GPa": 1.16, "estimated_change_at_a_relaxed_volume_eV": {"solution_energy": -0.03, "barrier": -0.09}, "at_the_top": {"neighbours": {"C": {"count": 5, "shortest_Å": 1.93, "mean_Å": 2.14}, "Ta": {"count": 9, "shortest_Å": 2.59, "mean_Å": 3.11}}, "charge_e": 1.42, "volume_Å³": 9.0, "moment_μB": 0.0}, "moving_most_across_the_top": "the guest", "at_the_end": {"neighbours": {"C": {"count": 6, "shortest_Å": 1.99, "mean_Å": 2.11}, "Ta": {"count": 6, "shortest_Å": 2.63, "mean_Å": 2.82}}, "charge_e": 1.43, "volume_Å³": 8.2, "moment_μB": 0.0}, "jump_Å": 2.52, "neighbours_left_behind": 7, "other_atoms_that_moved_over_1_Å": [], "band": [[0.0, 0.0], [0.0, 0.22], [0.0, 0.01], [0.5, 0.58], [1.7, 2.36], [2.5, 0.63], [2.5, 0.42], [2.5, 0.58], [2.6, 0.6], [2.6, 0.56], [2.5, 0.37]], "other_bands'_tops_eV": ["2.36", "3.35 (unfinished)"], "moved_with_spin": false, "rise_in_the_cell's_pressure_from_start_to_top_GPa": 1.25}}], "run_times": ["a search for paths on the learned potential PET-MAD-S 1.6 (113 atoms): 5,048 s on 16 vCPUs (AMD EPYC).", "r²SCAN relaxations and elastic bands in our DFT code, for a guest in a void, 12 runs (113 atoms): 773 to 3,516 s each on 16 vCPUs (AMD EPYC, Intel Xeon, Intel Xeon 6975P-C).", "searches for saddles and their ends with a learned potential, and not DFT, 7 runs (113 atoms): 84 to 144 s each on one shared H100.", "r²SCAN relaxations and elastic bands in our DFT code, for a guest in a void, 5 runs (113 atoms): 56 to 102 s each on one H100.", "searches for lower electronic states, and single points in r²SCAN, PBEsol and RPBE, in our DFT code, 8 runs (112 to 113 atoms): 33 to 126 s each on one H100.", "a search for paths on the learned potential PET-MAD-S 1.6 (113 atoms): 1,440 s on 4 vCPUs (AMD EPYC).", "r²SCAN relaxation of an element's crystal in our DFT code (2 atoms): 12 s on 8 vCPUs (AMD EPYC).", "PBEsol relaxation of an element's crystal in our DFT code (2 atoms): 8 s on 8 vCPUs (AMD EPYC).", "RPBE relaxation of an element's crystal in our DFT code (2 atoms): 8 s on 8 vCPUs (AMD EPYC).", "searches for lower electronic states, and single points in r²SCAN, PBEsol and RPBE, in our DFT code, 2 runs (112 atoms): 33 to 38 s each on one H200."]}